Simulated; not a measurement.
{"formula": "Na2NbO2(AsO4)", "space_group": "C2/c", "property": "surface energy and band edges", "of": {"face": "(1 0 0)", "termination": "half a plane of Na, with O at 0.23 Å beneath it as cut"}, "method": {"name": "r²SCAN on a slab, with HSE06 for the band edges that are marked so", "program": "dft", "known_error": "In our tests on ten faces, ionisation energies were on average 0.4 eV off in HSE06 and 0.8 in r²SCAN, and up to 1.1 and 1.7 too low (MgO), and seven faces' affinities 0.3 and 0.4 eV off on average, and up to 0.9 and 1.2; the surface energy is untested."}, "notes": ["The cut leaves half of one plane on each side, and a face that ends in a whole plane can have very different values.", "The cut breaks 20.3 Na–O (2.30 to 2.63 Å) bonds per nm², for the two new faces together.", "The slab is bare and stoichiometric. A learned potential (PET-OMat) chose its cut and starting positions, from which r²SCAN relaxed it, with its middle held. A reconstruction may have been missed.", "The remaining notes are on the crystal's structure and ground state.", "In a wide-gap oxide of Ti, V, Nb, Ta, Mo or W, the gap in r²SCAN is typically 0 to 15% below the measured edge of absorption, by our tests."], "values": {"surface_energy_J_per_m2": 0.51, "ionisation_energy_eV": 6.07, "electron_affinity_eV": 2.24, "ionisation_energy_hse06_eV": 6.95, "electron_affinity_hse06_eV": 1.95, "gap_at_face_eV": 3.83, "tensile_surface_stress_averaged_over_directions_N_per_m": 0.2, "outer_atoms_move_out_from_slab_middle_A": {"Na": {"least": -0.21, "greatest": -0.04}}}, "structure": {"cell": {"a": 14.528, "b": 10.821, "c": 7.299, "beta": 108.58}, "sites": [["Na", "4e", 0, 0.0068, 0.25], ["Na", "4e", 0, 0.456, 0.25], ["Na", "8f", 0.1414, 0.2107, 0.0614], ["Nb", "8f", 0.2104, 0.4989, 0.6124], ["As", "8f", 0.1281, 0.1887, 0.5472], ["O", "8f", 0.0167, 0.1426, 0.5283], ["O", "8f", 0.0991, 0.419, 0.0578], ["O", "8f", 0.1324, 0.3433, 0.5048], ["O", "8f", 0.1615, 0.1188, 0.3706], ["O", "8f", 0.2039, 0.1581, 0.7756], ["O", "8f", 0.2392, 0.4496, 0.8743]], "relaxed_in": "r²SCAN", "starting_structure": "a measured one from the Crystallography Open Database", "slab": {"atoms": 120, "thickness_A": 20.7, "surface_cell": {"a": 7.3, "b": 10.82, "gamma": 90.0}}}, "ground_state": {"method": "r²SCAN", "program": "dft", "energy_above_hull_meV_per_atom": 0, "magnetic_order": "none"}, "run_times": {"this_property": ["The learned potential PET-OMat, first guess at the structure, which DFT may not use (40 atoms): 14 s on 4 vCPUs (AMD EPYC).", "The learned potential PET-OMat, screening and relaxations of candidate slabs, 4 runs: from 3.1 min (at most 128 atoms, 1 face) to 26 min (at most 128 atoms, 13 faces) on 16 vCPUs (AMD EPYC), summing to 43 min.", "r²SCAN relaxation in a fixed cell, 8 runs (cell with vacuum): from 32 s (80 atoms, 6 k-points, 8 steps) to 2.2 min (120 atoms, 6 k-points, 5 steps) on 16 vCPUs, summing to 7.9 min.", "r²SCAN single point, 18 runs: from 8 s (40 atoms, 24 k-points) to 5.0 min (120 atoms, 36 k-points, cell with vacuum) on 16 vCPUs, summing to 17 min.", "r²SCAN single point with band energies, 4 runs (120 atoms, cell with vacuum): from 57 s (9 k-points, bands at 17 k-points) to 2.0 min (9 k-points, bands at 14 k-points) on 16 vCPUs (AMD EPYC), summing to 6.0 min.", "r²SCAN single point with band energies, 2 runs (40 atoms, 12 k-points, bands at 1 k-point): 14 to 16 s each on 4 vCPUs (Intel Xeon).", "HSE06 single point with band energies (40 atoms, 12 k-points, bands at 1 k-point): 21 s on 16 vCPUs (AMD EPYC).", "HSE06 single point, 4 runs (80 atoms, 4 k-points, cell with vacuum): 94 s to 6.4 min each on 16 vCPUs, summing to 11 min.", "Together these used 23 vCPU-hours.", "These runs were for 4 cuts of its faces together."]}}